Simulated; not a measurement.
{"material": "amorphous Fe₆₉Zr₁₉Sc₁₂", "nominal_atomic_percent": {"Fe": 69.0, "Sc": 12.0, "Zr": 19.0}, "how_its_cells_were_made": "The learned potential PET-OMat-S 1.0 cooled 4 melts of about 100 atoms (starting temperature 1600 to 1700 K) at 13 to 14 K/ps, with its pressure corrected to DFT's, to 45% of their starting temperature, and then to 300 K in a few ps. VASP, in r²SCAN at one k-point, with collinear spin from a ferromagnetic start, then relaxed each glass's atoms and volume at 0 K. So fast a quench leaves more disorder than a real glass has, and the composition may really crystallise or unmix.", "cell": "Number 1 of 4. One cell's values scatter about the glass's.", "atoms_in_the_cell": {"Fe": 69, "Sc": 12, "Zr": 19}, "structure": {"method": "A learned potential's quench, relaxed in r²SCAN by VASP.", "cubic_cell_side_angstrom": 11.51, "positions_angstrom": {"Fe": [[2.32, 8.62, 1.28], [0.8, 1.63, 2.93], [10.59, 0.37, 9.12], [8.61, 10.64, 7.86], [5.52, 6.64, 5.19], [2.5, 5.21, 10.76], [5.7, 6.19, 8.07], [1.4, 7.41, 10.62], [10.14, 5.67, 6.27], [11.11, 2.36, 10.32], [7.56, 2.99, 6.7], [10.11, 6.68, 8.48], [4.37, 1.38, 5.15], [6.65, 1.68, 11.38], [1.91, 1.52, 5.25], [9.16, 10.23, 10.14], [3.43, 6.43, 6.78], [1.33, 3.27, 0.29], [6.33, 6.92, 0.77], [9.92, 3.04, 3.43], [10.73, 1.35, 5.05], [8.16, 1.32, 9.33], [8.29, 1.71, 4.66], [1.62, 3.51, 9.35], [7.53, 11.09, 0.78], [1.23, 6.59, 5.43], [3.98, 3.08, 10.85], [9.73, 3.42, 5.93], [5.06, 5.48, 10.44], [7.84, 9.22, 2.38], [7.73, 8.67, 11.33], [4.63, 6.93, 2.52], [5.32, 4.97, 3.57], [7.25, 6.71, 2.9], [3.71, 4.59, 8.61], [8.75, 4.71, 1.63], [10.74, 9.2, 8.55], [10.33, 2.7, 1.11], [0.29, 0.79, 0.69], [10.06, 8.87, 3.26], [9.38, 0.84, 11.41], [0.85, 8.19, 3.5], [10.14, 7.87, 10.59], [5.95, 8.6, 3.84], [5.11, 10.44, 5.12], [2.5, 4.09, 6.51], [9.05, 7.21, 1.25], [8.51, 3.26, 11.1], [6.06, 2.63, 3.98], [3.84, 7.12, 0.13], [7.87, 5.43, 7.16], [10.91, 10.96, 6.92], [5.7, 7.83, 10.05], [7.92, 2.31, 2.01], [1.51, 11.21, 7.95], [11.46, 7.88, 1.19], [0.5, 10.18, 2.09], [3.21, 5.65, 4.56], [2.79, 1.72, 1.22], [4.54, 0.33, 0.16], [2.38, 10.95, 0.82], [9.75, 9.7, 0.92], [5.19, 1.83, 1.88], [0.27, 4.05, 2.27], [5.11, 1.2, 9.59], [9.22, 1.28, 7.08], [3.98, 11.06, 8.17], [3.49, 6.99, 9.15], [3.03, 10.9, 6.05]], "Sc": [[9.75, 0.29, 2.64], [10.99, 5.24, 11.33], [9.6, 3.86, 8.62], [3.25, 3.25, 3.31], [0.4, 10.0, 10.77], [2.04, 6.02, 1.98], [2.16, 1.05, 10.17], [3.5, 1.99, 7.69], [5.11, 8.74, 7.22], [5.21, 9.37, 1.27], [10.69, 8.18, 6.06], [8.7, 10.52, 5.25]], "Zr": [[6.37, 3.51, 9.15], [6.45, 10.53, 9.81], [6.36, 0.58, 6.9], [0.99, 5.7, 8.15], [3.27, 8.38, 4.47], [7.84, 4.53, 4.34], [10.44, 6.18, 3.39], [6.01, 4.24, 1.09], [0.38, 2.13, 7.43], [6.55, 0.04, 3.3], [0.58, 10.61, 4.69], [1.86, 8.7, 7.52], [5.14, 4.11, 6.14], [0.62, 3.98, 4.82], [7.94, 7.55, 5.31], [8.08, 8.16, 8.45], [3.47, 9.52, 10.19], [7.96, 5.92, 10.42], [3.26, 11.48, 3.21]]}}, "density": {"method": "The volume that VASP's r²SCAN gave after the learned potential's quench.", "known_error": "Against 31 measured amorphous metals it was 3% high on average, and its root-mean-square error in a change was 9%.", "g_per_cm3": 6.67}}